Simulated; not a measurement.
{"formula": "HfZn5", "space_group": "P-62m", "property": "relaxed structure and formation energy", "method": {"name": "r²SCAN", "program": "dft", "known_error": "On alloys and other crystals with few anions or none in our tests, it missed measured formation enthalpies by 0.05 eV per atom and volumes by 1.5% on average. Its competing phases and elements may have used any of our builds. Put on one zero, their energies agreed within 0.13 meV per atom in nine of ten, but about one magnetic run in fifty ended in another state."}, "notes": ["A learned potential took the relaxation's first steps, and DFT finished it. No distortion of lower symmetry was looked for, except any that an order of spins or orbitals brings, so the crystal may be unstable against one.", "The values with spin–orbit coupling rest on a further run, with no atom moved. All the others leave it out.", "The hull is built from a list of measured and predicted phases of these elements, in the same method. Most of those were relaxed by a learned potential and then loosely by DFT, which in a few left the potential's cell as it was.", "In our tests the cohesive energies of 22 transition metals missed by 0.4 eV per atom on average, and a compound carries its elements' errors in proportion.", "The states at the Fermi level are averaged over about 0.1 eV.", "A label such as Zn1 counts that element's sites, in the structure's order.", "The formation energy is relative to hcp Hf and hcp Zn."], "values": {"formation_energy_eV_per_atom": -0.104, "energy_above_hull_meV_per_atom": 87, "cohesive_energy_eV_per_atom": 2.39, "band_gap_eV": 0.0, "states_at_fermi_level_per_eV_per_atom": 0.32, "unenhanced_sommerfeld_coefficient_mJ_per_K2_per_mol_of_atoms": 0.76, "density_g_per_cm3": 9.22, "volume_Å3_per_atom": 15.17, "magnetic_order": "none", "formation_energy_with_spin_orbit_eV_per_atom": -0.102, "band_gap_with_spin_orbit_eV": 0.0, "states_at_fermi_level_with_spin_orbit_per_eV_per_atom": 0.33, "dimensions_of_bonding": 3, "is_polar": false, "nearest_neighbours_Å": {"Zn–Zn": 2.52, "Hf–Zn": 2.93}, "neighbours": {"Hf": "18 Zn (6 at 2.93, 6 at 3.14 and 6 at 3.37 Å)", "Zn1": "9 Zn (6 at 2.52 and 3 at 2.93 Å) and 3 Hf at 2.93 Å", "Zn2": "8 Zn (4 at 2.52 and 4 at 2.55 Å) and 4 Hf (2 at 3.14 and 2 at 3.37 Å) [icosahedron]"}, "lowest_mixture_of_other_formulas": [{"formula": "Hf6Zn23", "space_group": "Fm-3m", "share_of_atoms": 0.569, "formation_energy_eV_per_atom": -0.219, "structure_is_from": "Alexandria"}, {"formula": "Hf5Zn39", "space_group": "C2/m", "share_of_atoms": 0.431, "formation_energy_eV_per_atom": -0.155, "structure_is_by_analogy": true}], "energy_above_that_mixture_meV_per_atom": 87}, "structure": {"cell": {"a": 5.078, "c": 4.076}, "sites": [["Hf", "1a", 0, 0, 0], ["Zn", "2c", "1/3", "2/3", 0], ["Zn", "3g", 0.4706, 0, 0.5]], "relaxed_in": "r²SCAN", "before_relaxation": {"source": "a calculated one from the Alexandria database", "space_group": "P-62m", "cell": {"a": 5.143, "c": 4.143}, "sites": [["Hf", "1a", 0, 0, 0], ["Zn", "2c", "1/3", "2/3", 0], ["Zn", "3g", 0.4315, 0, 0.5]]}}, "notes_on_the_results": {"notes": ["Another structure of this formula, one from Alexandria in space group Cmmm, lies 36 meV per atom below the crystal. That structure has a formation energy of −0.140 eV per atom and 15.3 Å³ per atom, and is listed with 6 atoms in its primitive cell. On its own mesh of k-points, that structure's gap is zero in r²SCAN.", "No lower state came from starting with parallel or opposed spins."]}, "run_times": {"relaxation_and_ground_state": ["The learned potential PET-MAD, first guess at the structure, which DFT may not use (6 atoms): 16 s on 4 vCPUs (AMD EPYC).", "r²SCAN single point, 10 runs: from 5 s (6 atoms, 480 k-points, light settings) to 25 s (12 atoms, 216 k-points, spin-polarised, light settings) on 4 vCPUs (Intel Xeon), summing to 2.0 min.", "r²SCAN single point (12 atoms, 240 k-points, spin-polarised, light settings): 16 s on 16 vCPUs (Intel Xeon).", "r²SCAN relaxation, 2 runs (6 atoms, 576 k-points): 25 s (4 steps) and 31 s (5 steps) on 4 vCPUs (Intel Xeon).", "r²SCAN relaxation (6 atoms, 1,200 k-points, 5 steps): 13 s on 16 vCPUs (Intel Xeon).", "r²SCAN single point with band energies (6 atoms, 640 k-points, bands at 209 k-points): 11 s on 4 vCPUs (Intel Xeon).", "r²SCAN single point with density of states (6 atoms, 252 k-points, 2,016-point k-mesh for the density of states): 17 s on 4 vCPUs (Intel Xeon).", "r²SCAN+SOC single point with density of states (6 atoms, 252 k-points, 2,016-point k-mesh for the density of states): 43 s on 16 vCPUs (Intel Xeon).", "Together these used 34 vCPU-minutes."]}}